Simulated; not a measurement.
{"formula": "Ag2PdIrF8", "space_group": "P-1", "property": "refractive index and optical absorption", "method": {"name": "r²SCAN by independent particles, moved to HSE06's gap, without excitons, local fields, phonons or spin–orbit coupling", "program": "dft", "known_error": "We have no test on magnets, and in our tests on 54 other crystals with direct gaps over 1.2 eV, it missed the refractive index measured below the gap by 3% on average."}, "notes": ["Spin–orbit coupling, which is left out, may change the gap and this spectrum.", "The onsets share the error of HSE06's gap. In our one test on a magnet of a 4d or 5d metal HSE06's gap was about 2 eV wider than the measured one, and in 44 magnetic insulators of 3d metals it missed by 0.7 eV on average.", "The remaining notes are on the crystal's structure and ground state.", "The magnetic orders were compared without spin–orbit coupling, which is strong on Ir, and can change which is lowest.", "r²SCAN can choose the wrong magnetic order, or give one to a crystal that really has none."], "caution": "Some of these results are doubtful; see the notes after them.", "values": {"refractive_index_at_long_wavelengths": 1.98, "electronic_permittivity": 3.93, "refractive_index_at_589_nm": 2.12, "refractive_index_at_589_nm_by_polarisation": {"at 41° from c": 1.91, "at 49° from c": 2.16, "at 32° from b": 2.27}, "birefringence_at_long_wavelengths": 0.371, "birefringence_at_589_nm": 0.36, "abbe_number": null, "onset_of_direct_absorption_at_1_per_μm_eV": 1.73, "onset_above_band_gap_eV": 0.0, "onset_of_direct_absorption_at_10_per_μm_eV": 1.79, "direct_absorption_at_589_nm_per_μm": 9.7, "efficiency_of_an_ideal_solar_cell_0.5_μm_thick_by_direct_absorption_percent": 28.3}, "structure": {"cell": {"a": 4.808, "b": 5.207, "c": 7.083, "alpha": 86.31, "beta": 89.76, "gamma": 86.41}, "sites": [["Ag", "2i", 0.4461, 0.5127, 0.7468], ["Pd", "1a", 0, 0, 0], ["Ir", "1b", 0, 0, 0.5], ["F", "2i", 0.1346, 0.1339, 0.7393], ["F", "2i", 0.1124, 0.291, 0.3424], ["F", "2i", 0.3071, 0.7342, 1.0094], ["F", "2i", 0.3451, 0.7976, 0.4657]], "relaxed_in": "r²SCAN", "starting_structure": "a calculated one from the Alexandria database"}, "ground_state": {"method": "r²SCAN", "program": "dft", "energy_above_hull_meV_per_atom": 25, "magnetic_order": "antiferromagnetic", "kind_of_order_is_decided_in_this_method": false}, "notes_on_the_results": {"notes": ["Every transition is moved up by 1.35 eV, which makes the least direct gap 1.73 eV, as in HSE06. That is also its band gap.", "The transition across r²SCAN's least direct gap is forbidden or nearly so: its Kane energy 2|p|²/m is under 0.01 eV. No transition at that point up to 3.0 eV higher has a mean Kane energy of 1 eV. But absorption is strong just above that gap, so the transition across the least direct gap doesn't describe the edge.", "Some polarisation reaches 1 per μm at 1.73 eV, and at 2.01 eV all of them do, a spread of 0.27 eV. The first polarisation lies at 53° from b and the last at 36° from b, 89° apart.", "Up to 9 eV, the mean ε₂, smoothed, has 5 peaks, of which the lowest in energy and the most prominent are 2.1 at 1.9 eV, 2.8 at 3.5 eV, 1.7 at 5.5 eV and 1.5 at 7.1 eV.", "Light of 589 nm lies above the direct gap, so the index there is the real part of a complex one, which we haven't tested and which can change fast with the wavelength. The mean index rises by 0.1541 from 656 to 486 nm, for an Abbe number of 7.2, which doesn't count, since the crystal absorbs at or near those wavelengths.", "Sunlight (AM1.5G) offers 21.5 mA/cm² above the band gap of 1.73 eV, of which a film 500 nm thick on a mirror, with no reflection at its front, absorbs 21.4. With only the radiative loss of a perfect absorber with that gap, a film's efficiency would be 28.3%. That is as uncertain as the absorption near the edge.", "The shift exceeds the gap that it corrects, so the strength of the absorption near the edge is uncertain. Where that absorption is strong, the index is uncertain too, even at long wavelengths. In a magnet one shift for all transitions is crude, and those within an ion's own shell, which colour many such crystals, are missing. If p, d or f levels of Ir form a band edge, spin–orbit coupling mixes them, which can brighten a weak or forbidden transition, though not one that parity forbids, and can shrink the spread between polarisations.", "The remaining notes are on the crystal's structure and ground state.", "The magnetic order is undecided, since the lowest states are too close to rank with confidence.", "The gap depends on the order: in r²SCAN and on the same k-points, another state, with a net moment of 1.0 μB per formula unit, has a gap that is 0.13 eV narrower.", "Without a U, the gap in r²SCAN of a compound with moments on an open d shell can be several times too narrow."]}, "run_times": {"this_property": ["HSE06 single point with band energies (24 atoms, 3×3×3 k-mesh, bands at 11 k-points, spin-polarised): 2.5 min on 16 vCPUs (AMD EPYC).", "r²SCAN single point with independent-particle optics, 2 runs (24 atoms, 128 k-points, spin-polarised): 73 s (1 k-point for the optics, 48 empty bands) and 25 min (95 empty bands) on 16 vCPUs (AMD EPYC).", "Together these used 7.6 vCPU-hours."]}}